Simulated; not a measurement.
{"formula": "C10H10O4", "space_group": "P-1", "property": "refractive index and optical absorption", "method": {"name": "r²SCAN+rVV10 by independent particles, moved to HSE06's gap, without excitons, local fields, phonons or spin–orbit coupling", "program": "dft", "known_error": "In our tests on three crystals of molecules or rare-gas atoms the refractive index was 6 to 9% too high, partly because their relaxed cells are denser than the measured ones."}, "notes": ["Local fields, which are strong in a molecule or a molecular ion, would lower the index most along its bonds, and can halve the birefringence, though they hardly changed a carbonate's.", "The onsets rest on HSE06's gap, which is too narrow in such crystals, and leave out excitons, which lower a real edge and so take back much of that error, or reverse it. In our two tests, that gap lay 0.3 and 0.4 eV above the measured edge of absorption.", "Coordinates of k are in the reciprocal axes of the conventional cell.", "The remaining notes are on the crystal's structure and ground state.", "In a crystal of molecules, the gap in r²SCAN+rVV10 was typically 35 to 45% narrower than by G₀W₀ in our tests."], "structure": {"cell": {"a": 5.907, "b": 7.868, "c": 9.902, "alpha": 76.4, "beta": 81.61, "gamma": 75.22}, "sites": [["C", "2i", 0.0444, 0.3132, 0.3998], ["C", "2i", 0.0618, 0.0349, 0.7738], ["C", "2i", 0.0754, 0.1513, 0.3418], ["C", "2i", 0.0941, 0.8703, 0.7355], ["C", "2i", 0.1334, 0.8261, 0.2591], ["C", "2i", 0.274, 0.012, 0.3713], ["C", "2i", 0.2839, 0.2547, 0.985], ["C", "2i", 0.3047, 0.8504, 0.3305], ["C", "2i", 0.3017, 0.7214, 0.7801], ["C", "2i", 0.3817, 0.3303, 0.0827], ["H", "2i", 0.1052, 0.3297, 0.966], ["H", "2i", 0.1528, 0.7, 0.2274], ["H", "2i", 0.192, 0.0535, 0.8315], ["H", "2i", 0.1803, 0.4178, 0.5164], ["H", "2i", 0.2883, 0.1129, 0.0279], ["H", "2i", 0.2465, 0.5983, 0.8327], ["H", "2i", 0.396, 0.2633, 0.8867], ["H", "2i", 0.4044, 0.0328, 0.4276], ["H", "2i", 0.4275, 0.6901, 0.6921], ["H", "2i", 0.4587, 0.7438, 0.3563], ["O", "2i", 0.1355, 0.5649, 0.6086], ["O", "2i", 0.222, 0.3145, 0.4659], ["O", "2i", 0.2928, 0.4706, 0.1203], ["O", "2i", 0.4151, 0.7775, 0.8758]], "relaxed_in": "r²SCAN+rVV10", "starting_structure": "a measured one from the Crystallography Open Database"}, "values": {"refractive_index_at_long_wavelengths": 1.72, "electronic_permittivity": 2.95, "refractive_index_at_589_nm": 1.76, "refractive_index_at_589_nm_by_polarisation": {"at 46° from c": 1.5, "at 31° from a": 1.83, "at 28° from b": 1.92}, "birefringence_at_long_wavelengths": 0.378, "birefringence_at_589_nm": 0.424, "abbe_number": 25, "onset_of_direct_absorption_at_1_per_μm_eV": 4.51, "onset_above_band_gap_eV": 0.01, "onset_of_direct_absorption_at_10_per_μm_eV": 4.6, "direct_absorption_at_589_nm_per_μm": 0, "efficiency_of_an_ideal_solar_cell_0.5_μm_thick_by_direct_absorption_percent": 0.0}, "ground_state": {"method": "r²SCAN+rVV10", "program": "dft", "energy_above_hull_meV_per_atom": 177, "magnetic_order": "none"}, "notes_on_the_results": {"notes": ["Every transition is moved up by 0.78 eV, which makes the least direct gap 4.51 eV, as in HSE06. That is also its band gap, to within 0.02 eV.", "The transition across r²SCAN+rVV10's least direct gap, at the zone-boundary point k = (0.5, 0, 0.5), is weak: its Kane energy 2|p|²/m is 0.57 eV, as a mean over polarisations. The first transition at that point whose mean Kane energy is 1 eV or more lies 0.49 eV higher. But absorption is strong just above that gap, so the transition across the least direct gap doesn't describe the edge.", "Some polarisation reaches 1 per μm at 4.51 eV, and at 4.79 eV all of them do, a spread of 0.28 eV. The first polarisation lies at 36° from a and the last at 51° from c, 89° apart.", "Up to 12 eV, the mean ε₂, smoothed by 0.1 eV, has peaks of 4.2 at 5.1 eV, 3.6 at 6.2 eV, 1.6 at 7.9 eV and 1.7 at 9.4 eV.", "The remaining notes are on the crystal's structure and ground state.", "Its volume ends 6% smaller than in the measured structure from which it began. The calculation leaves out thermal and zero-point expansion."]}, "run_times": {"this_property": ["HSE06 single point with band energies (48 atoms, 18 k-points, bands at 8 k-points): 36 s on 16 vCPUs (Intel Xeon).", "r²SCAN+rVV10 single point with independent-particle optics (48 atoms, 48 k-points, 12-point k-mesh for the optics, 184 bands, k·p interpolation between the k-points): 34 s on 16 vCPUs (Intel Xeon).", "r²SCAN+rVV10 single point with independent-particle optics (48 atoms, 48 k-points, 1 k-point for the optics, 71 empty bands): 36 s on 16 vCPUs (Intel Xeon).", "Together these used 28 vCPU-minutes."]}}